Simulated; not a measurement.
{"formula": "Ba2Pb2YCu3O8", "space_group": "P222_1", "property": "relaxed structure and formation energy", "method": {"name": "r²SCAN+U (U = 3 eV on Cu)", "program": "dft", "known_error": "On oxides, oxysalts and halides of mono- and divalent Cu in our tests, each left out of the fit of its elements' energies, it missed measured formation enthalpies by 0.02 eV per atom on average. Its competing phases and elements may have used any of our builds. Put on one zero, their energies agreed within 0.13 meV per atom in nine of ten, but about one magnetic run in fifty ended in another state."}, "notes": ["A learned potential took the relaxation's first steps, and DFT finished it. No distortion of lower symmetry was looked for, except any that an order of spins or orbitals brings, so the crystal may be unstable against one.", "The values with spin–orbit coupling rest on a further run, with no atom moved and the spins started along c. All the others leave it out. In our tests on four compounds of Pb, formation energies lay 0.12 eV per atom below measured enthalpies on average without the coupling, and 0.03 below with it.", "The hull is built from a list of measured and predicted phases of these elements, in the same method. Most of those were relaxed by a learned potential and then loosely by DFT, which in a few left the potential's cell as it was.", "The energies of the metals with a U, and of O₂, F₂ and Cl₂, each have a shift that is fitted to measured formation enthalpies.", "A label such as Cu1 counts that element's sites, in the structure's order.", "In our tests on ten oxides and oxychlorides of divalent Cu, the gap in r²SCAN with a U missed measured ones by 0.4 eV on average, and was from 1.0 too narrow to 0.4 too wide.", "r²SCAN+U can choose the wrong magnetic order, or give one to a crystal that really has none.", "Where Cu is beyond divalent, the gap and the moments can be false: r²SCAN with a U gave both to LaCuO₃, whose films are paramagnetic metals (Wang et al., arXiv:2504.07369, 2025)."], "caution": "Some of these results are doubtful; see the notes after them.", "structure": {"cell": {"a": 5.448, "b": 16.372, "c": 5.5}, "sites": [["Ba", "4e", 0.2508, 0.2219, 0.0006], ["Pb", "4e", 0.2369, 0.3885, 0.4862], ["Y", "2a", 0.25, 0, 0], ["Cu", "2b", 0.233, 0.5, 0], ["Cu", "4e", 0.2499, 0.0997, 0.5001], ["O", "2c", 0, 0.0872, 0.25], ["O", "2c", 0, 0.9131, 0.25], ["O", "2d", 0.5, 0.0873, 0.25], ["O", "2d", 0.5, 0.9132, 0.25], ["O", "4e", 0.2168, 0.3889, 0.0672], ["O", "4e", 0.2484, 0.2555, 0.5023]], "relaxed_in": "r²SCAN+U (U = 3 eV on Cu)", "before_relaxation": {"source": "a calculated one from the Materials Project", "space_group": "P222_1", "cell": {"a": 5.499, "b": 16.569, "c": 5.561}, "sites": [["Ba", "4e", 0.2495, 0.2233, 0.0023], ["Pb", "4e", 0.2392, 0.39, 0.4911], ["Y", "2a", 0.2503, 0, 0], ["Cu", "2b", 0.2319, 0.5, 0], ["Cu", "4e", 0.2501, 0.0993, 0.5004], ["O", "2c", 0, 0.0877, 0.25], ["O", "2c", 0, 0.9127, 0.25], ["O", "2d", 0.5, 0.0876, 0.25], ["O", "2d", 0.5, 0.913, 0.25], ["O", "4e", 0.2173, 0.3907, 0.0704], ["O", "4e", 0.252, 0.2565, 0.5058]]}}, "values": {"formation_energy_eV_per_atom": -1.977, "energy_above_hull_meV_per_atom": 0, "band_gap_eV": 0.85, "gap_is_direct": false, "least_direct_gap_eV": 0.87, "density_g_per_cm3": 7.42, "volume_Å3_per_atom": 15.33, "magnetic_order": "antiferromagnetic", "kind_of_order_is_decided_in_this_method": true, "net_moment_μB_per_formula_unit": 0.0, "formation_energy_with_spin_orbit_eV_per_atom": -1.949, "band_gap_with_spin_orbit_eV": 0.78, "dimensions_of_bonding": 3, "is_polar": false, "nearest_neighbours_Å": {"Cu–O": 1.86, "Pb–O": 2.18, "Y–O": 2.4, "Ba–O": 2.76}, "neighbours": {"Ba": "9 O at 2.76 to 2.94 Å", "Pb": "4 O (3 at 2.18 to 2.49 and 1 at 2.99 Å) [PbO₃ trigonal pyramid; 1 more O at 3.20 Å]", "Y": "8 O (6 at 2.40 and 2 at 2.41 Å) [YO₈ cube]", "Cu1": "2 O at 1.86 Å (175° apart)", "Cu2": "5 O (4 at 1.95 and 1 at 2.55 Å)", "O1, O2, O3 and O4": "2 Cu at 1.95 Å (168° apart), 2 Y at 2.40 to 2.41 Å and 2 Ba at 2.93 to 2.94 Å", "O5": "1 Cu at 1.86 Å, 3 Pb (1 at 2.31, 1 at 2.49 and 1 at 2.99 Å) and 1 Ba at 2.76 Å", "O6": "1 Pb at 2.18 Å, 1 Cu at 2.55 Å and 4 Ba at 2.77 to 2.81 Å"}, "shortest_distances_of_other_pairs_Å": {"Pb–Cu": 3.14, "Y–Cu": 3.17, "Cu–Cu": 3.26, "Ba–Cu": 3.38, "Ba–Y": 3.63, "Pb–Pb": 3.65, "Ba–Pb": 3.81, "Ba–Ba": 3.86, "Y–Y": 3.87}, "lowest_mixture_of_other_formulas": [{"formula": "Ba2PbYCu3O7", "space_group": "Cm", "share_of_atoms": 0.875, "formation_energy_eV_per_atom": -2.07, "structure_is_from": "the Materials Project"}, {"formula": "PbO", "space_group": "P4/nmm", "share_of_atoms": 0.125, "formation_energy_eV_per_atom": -1.322, "structure_is_from": "the Materials Project"}], "energy_above_that_mixture_meV_per_atom": 0}, "notes_on_the_results": {"notes": ["Through its 9 O, Ba shares faces with 4 Ba, 1 Y and 4 Cu, edges with 3 Pb, and corners with 4 Ba, 1 Pb, 4 Y and 1 Cu. Through its 4 O, Pb shares edges with 3 Ba and 2 Pb, and corners with 1 Ba, 2 Pb (Pb–O–Pb 168°) and 4 Cu. Through its 8 O, Y shares faces with 2 Ba, edges with 4 Y and 8 Cu, and corners with 8 Ba. Through its 2 O, Cu1 shares corners with 2 Ba and 6 Pb. Through its 5 O, Cu2 shares faces with 4 Ba, edges with 4 Y, and corners with 1 Pb and 4 Cu (Cu–O–Cu 168°).", "The formation energy is relative to bcc Ba, fcc Pb, hcp Y (ferromagnetic in r²SCAN, unlike the real metal; the moments lower that metal by about 40 meV per Y atom), Cu's fitted energy and O₂'s fitted energy.", "Another structure of this formula, one from the Materials Project in space group P2/m, lies 6 meV per atom above the crystal.", "The relaxed crystal is itself among the listed phases, one from the Materials Project, and the Materials Project or the COD lists a sample in its space group.", "Occupations of the d shells' natural orbitals, out of 1 for each spin, with U = 3 eV on Cu: Cu1, 1.00 × 2, 0.99 × 2, 0.87 in both spins; Cu2, majority 1.00 × 3, 0.98, 0.97 and minority 1.00 × 3, 0.97, 0.43.", "The electrons with a U may settle in several states, and this is the lowest that a search found in this cell.", "The band gap is indirect, from the zone-boundary point k = (0.5, 0, 0.5) to the zone-boundary point k = (0.5, 0.5, 0.5). At their nearest, the two edges' k-points lie 0.19 Å⁻¹ apart. The least direct gap lies at the zone-boundary point k = (0.5, 0.5, 0.5). Here k is in the reciprocal axes of the conventional cell."]}, "run_times": {"relaxation_and_ground_state": ["The learned potential PET-MAD, first guess at the structure, which DFT may not use (32 atoms): 15 s on 4 vCPUs (AMD EPYC).", "r²SCAN+U single point, 4 runs (32 atoms, spin-polarised): from 43 s (12 k-points, light settings) to 69 s (18 k-points) on 4 vCPUs (AMD EPYC), summing to 3.8 min.", "r²SCAN+U single point, 16 runs: from 20 s (32 atoms, 60 k-points, light settings) to 2.2 min (32 atoms, 196 k-points, spin-polarised) on 16 vCPUs (AMD EPYC), summing to 18 min.", "r²SCAN+U search for the lowest filling of the orbitals, 2 runs (32 atoms, 9 k-points, spin-polarised, light settings): 64 s to 10 min each on 4 vCPUs (AMD EPYC).", "r²SCAN+U relaxation, 2 runs (32 atoms, spin-polarised): 2.1 min (100 k-points, 7 steps) and 4.1 min (196 k-points, 6 steps) on 16 vCPUs (AMD EPYC).", "r²SCAN+U single point with band energies, 3 runs (32 atoms, spin-polarised): from 40 s (32 k-points, bands at 14 k-points) to 2.9 min (100 k-points, bands at 127 k-points) on 16 vCPUs (AMD EPYC), summing to 4.4 min.", "r²SCAN+U+SOC single point with band energies (32 atoms, 32 k-points, bands at 14 k-points): 87 s on 16 vCPUs (AMD EPYC).", "Together these used 9.0 vCPU-hours."]}}